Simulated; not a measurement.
{"series": "The residual resistivity of amorphous Pt–Al", "what_changes": "the share of Al", "about": "These values are gathered from the members' own records, and the series may have further members that aren't given here. A pair of members is compared in the methods that have both. The methods disagree on it if two put it in opposite orders, each by more than any stated margin, and it's otherwise too close to tell if one is within that margin. Signs are counted likewise. A percentage is null where the mean size is within the margin. Agreement between methods doesn't show that they're right.", "quantities": [{"quantity": "the residual resistivity, in µΩ·cm", "methods_and_checks": ["The Kubo–Greenwood formula on plane-wave DFT in VASP, with our own extrapolation from an added scattering rate η to none, in three glasses of about 140 atoms that a learned potential quenched, with their atoms at rest after relaxations by a learned potential and then PBEsol. The cells' scatter leaves a value unsure by several per cent or more, in all the methods alike, so close members' order is unsure. We haven't tested the size of the glass's cell, or the speed of its quench. This method missed its lab check on glasses. r²SCAN (or PBEsol, for one with moments) was off by a factor of 1.5 on average, where our limit for passing is 1.35, against the measured resistivities of 14 amorphous alloys of transition metals with Si, Al or N. It was too low for 12 of them, and sevenfold too low for the richest in Si. It also put two of Ti with Si in the wrong order, among three pairs that differ only in composition. All were of two elements, only one had N, and none had Cu, Ru, Rh, Ir, B, C, O or two transition metals."], "members": [{"member": "50.0 at.% Al", "r²SCAN": 134.0, "PBEsol": 132.0, "LDA": 130.0}, {"member": "60.0 at.% Al", "r²SCAN": 158.0, "PBEsol": 150.0, "LDA": 149.0}, {"member": "66.7 at.% Al", "r²SCAN": 163.0, "PBEsol": 152.0, "LDA": 151.0}], "agreement": {"margin": 10.0, "all methods": {"on_each_member's_sign": {"agree": 3, "disagree": 0}, "on_each_pair's_order": {"agree": 2, "disagree": 0, "too_close_to_tell": 1}}, "PBEsol against r²SCAN": {"on_each_member's_sign": {"agree": 3, "disagree": 0}, "on_each_pair's_order": {"agree": 2, "disagree": 0, "too_close_to_tell": 1}, "mean_difference": -7.0, "mean_absolute_difference_as_percent_of_the_mean_size": 4.6, "mean_absolute_difference_in_changes_between_members_as_percent_of_their_mean_size": 31.0}, "LDA against r²SCAN": {"on_each_member's_sign": {"agree": 3, "disagree": 0}, "on_each_pair's_order": {"agree": 2, "disagree": 0, "too_close_to_tell": 1}, "mean_difference": -8.33, "mean_absolute_difference_as_percent_of_the_mean_size": 5.5, "mean_absolute_difference_in_changes_between_members_as_percent_of_their_mean_size": 27.6}}}]}